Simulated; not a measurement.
{"formula": "TlCuSe2", "space_group": "I-42d", "property": "relaxed structure and ground state", "method": {"name": "rVV10", "program": "VASP 6.6.1", "in_general": "The crystal is relaxed with density functional theory in VASP, a plane-wave PAW code, using rVV10, a nonlocal van der Waals functional, with spin. DFT starts from a learned potential's guess (PET-MAD or PET-OMat) where that lies near the starting structure, and from the starting structure too where the guess goes far. A few collinear magnetic orders are tried wherever a moment survives, and the relaxation keeps the starting symmetry unless such an order lowers it. All this is at 0 K, for perfectly ordered crystals, without zero-point energy, spin–orbit coupling or a Hubbard U. VASP gives the energies, forces and stresses, and our own optimiser moves the atoms and the cell, with the stress corrected for the finite cutoff."}, "values": {"volume_Å3_per_atom": 27.18, "density_g_per_cm3": 6.5, "formation_energy_eV_per_atom": -0.185, "band_gap_eV": 0.0, "magnetic_order": "none"}, "structure": {"cell": {"a": 6.001, "c": 12.075}, "sites": [["Tl", "4a", 0, 0, 0], ["Cu", "4b", 0, 0, 0.5], ["Se", "8d", 0.3005, 0.25, 0.125]], "relaxed_in": "rVV10", "starting_structure": "a measured one from the Crystallography Open Database", "before_relaxation": {"space_group": "I-42d", "cell": {"a": 5.844, "c": 11.623}, "sites": [["Tl", "4a", 0, 0, 0], ["Cu", "4b", 0, 0, 0.5], ["Se", "8d", 0.27, 0.25, 0.125]]}}, "measured": ["Measured at an unlisted temperature: a = 5.844 Å and c = 11.623 Å (Hahn et al., Zeitschrift für anorganische und allgemeine Chemie 271, 153, 1953; COD 1542209). The relaxed volume is 9.6% larger. In the measured cell, the relaxed fractional coordinates put every atom within 0.18 Å of its measured place."], "notes_on_the_results": {"notes": ["Relaxed TlCuSe₂: space group I-42d, 8 atoms in the primitive cell, 27.18 Å³ per atom, 6.50 g/cm³", "Neighbours: Tl has 4 Se at 2.79 Å [TlSe₄ tetrahedron, angles 107 to 114°]. Cu has 4 Se at 2.44 Å [CuSe₄ tetrahedron, angles 104 to 112°]. Se has 2 Cu at 2.44 Å (121° apart) and 2 Tl at 2.79 Å.", "DFT ends in this structure both from the starting structure and from a learned potential's guess.", "Formation energy: −0.185 eV per atom, from hcp Tl (space group P6_3/mmc), fcc Cu (space group Fm-3m) and trigonal Se (space group P3_121).", "Magnetism: no moments. No lower state came from starting with parallel spins.", "Band gap (rVV10): none, as the valence and conduction bands overlap, by at least 0.18 eV. The density of states at the Fermi level, averaged over about 0.1 eV, is 0.15 per eV per atom."]}, "run_times": {"this_calculation": ["VASP, rVV10 single point, 5 runs (8 atoms): from 29 s (3×3×3 k-mesh, spin-polarised, light settings) to 2.1 min (200 k-points) on 16 vCPUs (AMD EPYC), summing to 6.3 min.", "The learned potential PET-OMat, finite-difference Hessian to precondition DFT's relaxation, 2 runs (8 atoms): 7 to 8 s each on 4 vCPUs (Intel Xeon).", "VASP, rVV10 relaxation, 2 runs (8 atoms): 3.5 min (5×5×5 k-mesh, 3 steps) and 3.7 min (36 k-points, 5 steps) on 16 vCPUs (AMD EPYC).", "VASP, rVV10 single point with band energies (8 atoms, 200 k-points, bands at 282 k-points): 4.9 min on 16 vCPUs (AMD EPYC).", "Together these used 4.9 vCPU-hours."]}}